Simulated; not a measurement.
{"formula": "C10H10BCl3CuF4N2S2", "space_group": "P-1", "property": "electric field gradients and quadrupole couplings", "method": {"name": "r²SCAN+rVV10", "program": "dft", "known_error": "In our tests on 74 crystals, none a known magnet or with a U, 83 quadrupole couplings lay typically 10% from the measured ones, but small ones can be far off, and in four salts with nearly degenerate d orbitals Fe's Mössbauer splittings were mostly 1.6 to 3 times too large."}, "notes": ["The gradients are for atoms at rest. Vzz is the tensor's principal value of largest size. A coupling is the size of eQVzz/h, for the isotope's tabulated quadrupole moment Q (Stone, IAEA, INDC(NDS)-0833, 2021). A site's number counts its element's sites in the structure's order.", "The gradients are those of the magnetic state, whose order, uneven filling of the orbitals or slight distortion can give a site a gradient or an asymmetry that the structure's symmetry forbids. Where it makes a site's atoms differ, the largest is given. An NQR line leaves out the hyperfine field of that order, which would split it.", "Our tests had no ²H, and no ¹⁴N in a molecule. Where water or a CH₃, NH₃ or NH₄ group turns, a measured coupling is an average, and can be far smaller.", "The remaining notes are on the crystal's structure and ground state.", "r²SCAN binds monovalent Cu in halides too weakly against divalent Cu and the metal, by 0.3 to 0.5 eV for each Cu atom in our tests against measurement. So it makes the real CuCl, CuBr and CuI unstable, and halides with less Cu too stable.", "Without a U, the gap in r²SCAN+rVV10 of a compound with moments on an open d shell can be several times too narrow.", "r²SCAN+rVV10 can choose the wrong magnetic order, or give one to a crystal that really has none."], "caution": "Some of these results are doubtful; see the notes after them.", "structure": {"cell": {"a": 5.889, "b": 9.765, "c": 14.108, "alpha": 94.8, "beta": 94.57, "gamma": 99.43}, "sites": [["N", "2i", 0.128, 0.1839, 0.1154], ["N", "2i", 0.1977, 0.6633, 0.4328], ["H", "2i", 0.0161, 0.0546, 0.6205], ["H", "2i", 0.0293, 0.3697, 0.1606], ["H", "2i", 0.0643, 0.4544, 0.3944], ["H", "2i", 0.0816, 0.1399, 0.8424], ["H", "2i", 0.2237, -0.0048, 0.0732], ["H", "2i", 0.2841, 0.4923, 0.6997], ["H", "2i", 0.2593, 0.2359, 0.0814], ["H", "2i", 0.2917, 0.7496, 0.7518], ["H", "2i", 0.3173, 0.8735, 0.4698], ["H", "2i", 0.3405, 0.6392, 0.4702], ["Cu", "2i", 0.2754, 0.5848, 0.988], ["B", "2i", 0.2897, 0.2379, 0.4088], ["C", "2i", 0.0053, 0.1641, 0.6204], ["C", "2i", 0.0081, 0.7423, 0.8374], ["C", "2i", 0.0358, 0.56, 0.3876], ["C", "2i", 0.0635, 0.0275, 0.839], ["C", "2i", 0.1041, 0.045, 0.113], ["C", "2i", 0.154, 0.409, 0.6635], ["C", "2i", 0.176, 0.2686, 0.6687], ["C", "2i", 0.1801, 0.8088, 0.7891], ["C", "2i", 0.1799, 0.7984, 0.4303], ["C", "2i", 0.2062, 0.9536, 0.7884], ["S", "2i", 0.4148, 0.2385, 0.7414], ["S", "2i", 0.4145, 0.0299, 0.7171], ["Cl", "2i", 0.0204, 0.383, 0.9216], ["Cl", "2i", 0.4514, 0.8081, 0.0205], ["Cl", "2i", 0.4825, 0.4618, 0.1222], ["F", "2i", 0.0507, 0.2344, 0.4007], ["F", "2i", 0.3432, 0.1265, 0.4575], ["F", "2i", 0.3724, 0.2343, 0.3192], ["F", "2i", 0.3968, 0.3654, 0.4629]], "relaxed_in": "r²SCAN+rVV10", "starting_structure": "a measured one from the Crystallography Open Database"}, "values": {"sites": {"N1": {"Vzz_1e21_V_per_m2": 2.09, "asymmetry": 0.54, "isotope": "14N", "quadrupole_coupling_size_MHz": 1.03, "highest_NQR_line_MHz": 0.914}, "N2": {"Vzz_1e21_V_per_m2": 2.23, "asymmetry": 0.83, "isotope": "14N", "quadrupole_coupling_size_MHz": 1.1, "highest_NQR_line_MHz": 1.05}, "H1": {"Vzz_1e21_V_per_m2": 2.81, "asymmetry": 0.07, "isotope": "2H", "quadrupole_coupling_size_MHz": 0.194, "highest_NQR_line_MHz": 0.149}, "H2": {"Vzz_1e21_V_per_m2": 2.73, "asymmetry": 0.07, "isotope": "2H", "quadrupole_coupling_size_MHz": 0.189, "highest_NQR_line_MHz": 0.145}, "H3": {"Vzz_1e21_V_per_m2": 2.68, "asymmetry": 0.07, "isotope": "2H", "quadrupole_coupling_size_MHz": 0.185, "highest_NQR_line_MHz": 0.142}, "H4": {"Vzz_1e21_V_per_m2": 2.78, "asymmetry": 0.08, "isotope": "2H", "quadrupole_coupling_size_MHz": 0.192, "highest_NQR_line_MHz": 0.148}, "H5": {"Vzz_1e21_V_per_m2": 2.62, "asymmetry": 0.06, "isotope": "2H", "quadrupole_coupling_size_MHz": 0.181, "highest_NQR_line_MHz": 0.139}, "H6": {"Vzz_1e21_V_per_m2": 2.78, "asymmetry": 0.09, "isotope": "2H", "quadrupole_coupling_size_MHz": 0.192, "highest_NQR_line_MHz": 0.148}, "H7": {"Vzz_1e21_V_per_m2": 2.91, "asymmetry": 0.13, "isotope": "2H", "quadrupole_coupling_size_MHz": 0.201, "highest_NQR_line_MHz": 0.157}, "H8": {"Vzz_1e21_V_per_m2": 2.8, "asymmetry": 0.08, "isotope": "2H", "quadrupole_coupling_size_MHz": 0.193, "highest_NQR_line_MHz": 0.149}, "H9": {"Vzz_1e21_V_per_m2": 2.72, "asymmetry": 0.06, "isotope": "2H", "quadrupole_coupling_size_MHz": 0.188, "highest_NQR_line_MHz": 0.144}, "H10": {"Vzz_1e21_V_per_m2": 2.77, "asymmetry": 0.15, "isotope": "2H", "quadrupole_coupling_size_MHz": 0.192, "highest_NQR_line_MHz": 0.151}, "Cu": {"Vzz_1e21_V_per_m2": -12.5, "asymmetry": 0.14, "Vzz_axis": "at 82° to its shortest bond (to Cl)", "isotope": "63Cu", "quadrupole_coupling_size_MHz": 66.3, "highest_NQR_line_MHz": 33.3}, "B": {"Vzz_1e21_V_per_m2": 0.27, "asymmetry": 0.48, "isotope": "11B", "quadrupole_coupling_size_MHz": 0.263, "highest_NQR_line_MHz": 0.136}, "C1": {"Vzz_1e21_V_per_m2": 2.53, "asymmetry": 0.41}, "C2": {"Vzz_1e21_V_per_m2": -3.22, "asymmetry": 0.75}, "C3": {"Vzz_1e21_V_per_m2": -3.41, "asymmetry": 0.7}, "C4": {"Vzz_1e21_V_per_m2": 2.65, "asymmetry": 0.45}, "C5": {"Vzz_1e21_V_per_m2": -3.5, "asymmetry": 0.81}, "C6": {"Vzz_1e21_V_per_m2": 2.55, "asymmetry": 0.4}, "C7": {"Vzz_1e21_V_per_m2": 3.08, "asymmetry": 0.92}, "C8": {"Vzz_1e21_V_per_m2": 2.57, "asymmetry": 0.39}, "C9": {"Vzz_1e21_V_per_m2": -3.64, "asymmetry": 0.8}, "C10": {"Vzz_1e21_V_per_m2": -3.02, "asymmetry": 0.82}, "S1": {"Vzz_1e21_V_per_m2": -23.6, "asymmetry": 0.83, "isotope": "33S", "quadrupole_coupling_size_MHz": 39.6, "highest_NQR_line_MHz": 22.0}, "S2": {"Vzz_1e21_V_per_m2": -24.3, "asymmetry": 0.82, "isotope": "33S", "quadrupole_coupling_size_MHz": 40.7, "highest_NQR_line_MHz": 22.5}, "Cl1": {"Vzz_1e21_V_per_m2": -10.5, "asymmetry": 0.72, "isotope": "35Cl", "quadrupole_coupling_size_MHz": 20.8, "highest_NQR_line_MHz": 11.3}, "Cl2": {"Vzz_1e21_V_per_m2": 14.2, "asymmetry": 0.07, "isotope": "35Cl", "quadrupole_coupling_size_MHz": 28.0, "highest_NQR_line_MHz": 14.0}, "Cl3": {"Vzz_1e21_V_per_m2": 11.3, "asymmetry": 0.61, "isotope": "35Cl", "quadrupole_coupling_size_MHz": 22.4, "highest_NQR_line_MHz": 11.9}, "F1": {"Vzz_1e21_V_per_m2": 14.2, "asymmetry": 0.11}, "F2": {"Vzz_1e21_V_per_m2": 14.3, "asymmetry": 0.07}, "F3": {"Vzz_1e21_V_per_m2": 14.3, "asymmetry": 0.02}, "F4": {"Vzz_1e21_V_per_m2": 13.4, "asymmetry": 0.23}}}, "ground_state": {"method": "r²SCAN+rVV10", "program": "dft", "energy_above_hull_meV_per_atom": 172, "magnetic_order": "antiferromagnetic"}, "notes_on_the_results": {"notes": ["By Löwdin's projections, Cu's d orbitals hold 9.43 electrons, and dxy + dx²−y² − (dxz + dyz)/2 − dz² is −0.50, with z along the axis of Vzz. These counts move charge from anions to cations, so they compare only between sites with like neighbours, and to about 0.03 electron. A positive imbalance makes Vzz more positive, but uneven p orbitals, which aren't counted, often outweigh it.", "Where the asymmetry is near 1, Vzz's sign and axis say little."]}, "run_times": {"this_property": ["r²SCAN+rVV10 single point with electric field gradients (66 atoms, 56 k-points, spin-polarised): 4.0 min on 16 vCPUs (AMD EPYC).", "r²SCAN+rVV10 single point (66 atoms, 56 k-points, spin-polarised): 5.8 min on 16 vCPUs (AMD EPYC).", "Together these used 2.6 vCPU-hours."]}}